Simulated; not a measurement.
{"material": "GaN with Sc on 50% of the cation sites, as a (0001) film at -3% biaxial strain", "series": ["GaN with n Sc on cation sites, in a cell of 48 formula units, as a film at -3% strain: the number n changes", "GaN with 24 Sc on cation sites, in a cell of 48 formula units, as a film: the strain changes"], "method": "Plane-wave PAW DFT in our DFT code, with static nuclei, in a neutral periodic cell of 48 formula units, Ga24Sc24N48. Structures were searched with the learned potential PET-MAD, which also proposed the steps, and relaxed on r²SCAN+rVV10's forces at the k-point (¼, ¼, ¼). Values in r²SCAN, PBEsol and LDA are each relaxed again in that functional, on its own lattice, and HSE06's are single points on the r²SCAN+rVV10 structures. Energies, gaps and charges are taken on four k-points that include Γ, after a search for lower electronic states, which also tries spin in the main method, and in the others if the gap is narrow. A gap is between the last filled and the first empty level there, a defect's included. The smooth cutoff is centred at 570 eV, or 510 eV in HSE06. The film is a bulk cell with no surfaces, whose plane is held at this strain from the same composition's stress-free wurtzite phase (positive is tensile). Its height is free. The cations are in one fixed quasi-random arrangement. Coordinations are Hoppe's effective ones, with their weighted bond lengths. The layered structure is the wurtzite's own cell, relaxed with each column's mean buckling held at zero, so it needn't be a minimum. Two cells' levels are lined up by the mean electrostatic potential at their N atoms. There is no vibrational, surface or interface energy.", "known_errors": ["The checks against measurements give mean differences, for r²SCAN+rVV10 unless another method is named. Our marks were set beforehand. A value's is in brackets, and changes between compositions or stresses have to be within 50% of their size, with 80% going the right way.", "The lattice constant a, against AlScN and GaScN films: 0.8% off on 13 values (mark 1%); the changes are 31% off; 9 of 9 go the right way. This met our marks.", "The ratio c/a, against AlScN, AlBN, GaScN and ZnMgO films: 0.9% off on 20 values (mark 1.5%); the changes are 33% off; 12 of 12 go the right way. This met our marks.", "The HSE06 gap, against AlScN, AlBN, AlYN and ZnMgO films: 12% off on 13 values (mark 10%); the changes are 39% off; 7 of 8 go the right way. This missed our marks.", "The dopant's share past which rock salt is lower than wurtzite, against where it first appears in films: 33% off on 4 values (mark 25%). This missed our marks. It's 49% against 35 to 40% in AlScN, 37% against 58% in ZnMgO, and 19% against 30% in AlCrN.", "Other dopants weren't checked, nor the effects of vacancies or strain.", "VASP's r²SCAN+rVV10 differs by 1% on 7 energies (of 339 meV per formula unit on average).", "In undoped crystals, on 33 energies (of 350 meV per formula unit on average), the differences from the RPA are 3% for r²SCAN+rVV10, 5% for r²SCAN, 9% for PBEsol, 6% for LDA and 4% for HSE06.", "A doped cell's stress-free phases are searched twice, the second time harder. So a lower form may remain.", "Another quasi-random arrangement of the dopants changed 36 energies between phases by 5% on average, and 27 meV per formula unit at most."], "energy_over_the_wurtzite_phase_meV_per_formula_unit": {"layered hexagonal (held flat)": {"r²SCAN+rVV10": 365.5, "r²SCAN": 380.5, "PBEsol": 346.0, "LDA": 336.0, "HSE06": 378.9, "methods_agree_on_the_sign": "yes"}}, "lowest_of_these": {"r²SCAN+rVV10": "wurtzite", "r²SCAN": "wurtzite", "PBEsol": "wurtzite", "LDA": "wurtzite", "HSE06": "wurtzite"}, "changes": {"from": "GaN with Sc on 50% of the cation sites, as a (0001) film at 0% biaxial strain", "the layered hexagonal (held flat) phase's energy over the wurtzite phase's, in meV per formula unit": {"r²SCAN+rVV10": 192.6, "r²SCAN": 191.8, "PBEsol": 188.2, "LDA": 189.7, "HSE06": 195.6, "methods_agree_on_the_sign": "yes"}, "the wurtzite phase's gap, in eV": {"r²SCAN+rVV10": 0.33, "r²SCAN": 0.3, "PBEsol": 0.31, "LDA": 0.34, "HSE06": 0.38, "methods_agree_on_the_sign": "yes"}, "the wurtzite phase's last filled and first empty levels, in eV": {"HSE06": [-0.31, 0.07]}}, "phases": {"wurtzite": {"search": "PET-MAD relaxed 17 starts, of which 17 kept this phase, and r²SCAN+rVV10 refined 1.", "r²SCAN+rVV10": {"a_A": 3.282, "c_A": 5.326, "c_over_a": 1.623, "mean_u": 0.3805, "least_and_most_buckling_of_a_column_A": [0.54, 0.72], "volume_per_cation_site_A3": 24.83, "by_element": {"Ga": {"coordination": 4.0, "bond_A": 1.95, "bader_charge_e": 1.64}, "Sc": {"coordination": 4.0, "bond_A": 2.064, "bader_charge_e": 1.87}, "N": {"coordination": 3.9, "bond_A": 1.999, "bader_charge_e": -1.76}}, "mean_stress_in_the_plane_GPa": -7.0}, "r²SCAN": {"a_A": 3.282, "c_A": 5.35}, "PBEsol": {"a_A": 3.279, "c_A": 5.322}, "LDA": {"a_A": 3.258, "c_A": 5.256}, "gap_eV": {"r²SCAN+rVV10": 3.4, "r²SCAN": 3.41, "PBEsol": 2.94, "LDA": 3.08, "HSE06": 4.23}}, "layered hexagonal (held flat)": {"r²SCAN+rVV10": {"a_A": 3.282, "c_A": 4.878, "c_over_a": 1.486, "mean_u": 0.5, "least_and_most_buckling_of_a_column_A": [0.0, 0.0], "volume_per_cation_site_A3": 22.74, "by_element": {"Ga": {"coordination": 3.1, "bond_A": 1.841, "bader_charge_e": 1.66}, "Sc": {"coordination": 3.8, "bond_A": 2.021, "bader_charge_e": 1.86}, "N": {"coordination": 3.2, "bond_A": 1.912, "bader_charge_e": -1.76}}, "mean_stress_in_the_plane_GPa": -33.2}, "r²SCAN": {"a_A": 3.282, "c_A": 4.961}, "PBEsol": {"a_A": 3.279, "c_A": 4.851}, "LDA": {"a_A": 3.258, "c_A": 4.75}, "gap_eV": {"r²SCAN+rVV10": 2.06, "r²SCAN": 2.16, "PBEsol": 1.63, "LDA": 1.53, "HSE06": 2.82}, "last_filled_and_first_empty_levels'_shifts_from_the_wurtzite_phase_eV": {"HSE06": [1.0, -0.42]}}}, "r²SCAN+rVV10_structure_of_the_wurtzite_phase": {"cell_A": [[9.845, 0.0, 0.0], [0.0, 11.367, 0.0], [0.0, 0.0, 10.652]], "fractional_positions": {"Ga": "0.9957 0.0045 0.0001; 0.1654 0.2449 0.9970; 0.9957 0.0064 0.5024; 0.1566 0.2524 0.5039; 0.9960 0.1720 0.7516; 0.1608 0.4123 0.7504; 0.9951 0.6635 0.2564; 0.9930 0.4948 0.5071; 0.9953 0.6604 0.7463; 0.3350 0.1738 0.2570; 0.5038 0.4139 0.2553; 0.5085 0.2514 0.5018; 0.5070 0.9202 0.2541; 0.5035 0.9205 0.7494; 0.8335 0.2500 0.9940; 0.6708 0.0031 0.5032; 0.8340 0.2500 0.5089; 0.6707 0.1675 0.7479; 0.8318 0.4149 0.7490; 0.6674 0.4963 0.9984; 0.8323 0.9135 0.2574; 0.6756 0.4984 0.5034; 0.8330 0.7442 0.5011; 0.6753 0.6630 0.7520", "Sc": "0.9967 0.1658 0.2471; 0.1623 0.4128 0.2489; 0.9948 0.4943 0.9904; 0.1604 0.7495 0.0027; 0.1603 0.9200 0.2472; 0.1558 0.7507 0.4977; 0.1637 0.9210 0.7522; 0.3364 0.0065 0.0073; 0.5031 0.2527 0.9997; 0.3360 0.0060 0.4883; 0.3328 0.1684 0.7406; 0.5069 0.4177 0.7451; 0.3335 0.4946 0.0024; 0.5029 0.7506 0.9887; 0.3363 0.6686 0.2547; 0.3318 0.4914 0.4957; 0.5105 0.7534 0.5082; 0.3287 0.6644 0.7462; 0.6759 0.0011 0.9974; 0.6668 0.1647 0.2549; 0.8285 0.4183 0.2515; 0.8390 0.7503 0.9985; 0.6667 0.6683 0.2484; 0.8346 0.9168 0.7380", "N": "0.9846 0.9975 0.1838; 0.1729 0.2414 0.1815; 0.9950 0.1684 0.4445; 0.1504 0.4126 0.4429; 0.0001 0.0141 0.6845; 0.1540 0.2534 0.6867; 0.9985 0.1677 0.9386; 0.1653 0.4044 0.9352; 0.9962 0.5064 0.1850; 0.1578 0.7447 0.2012; 0.9876 0.6552 0.4402; 0.1548 0.9246 0.4413; 0.9978 0.4958 0.6936; 0.1530 0.7490 0.6927; 0.9997 0.6627 0.9276; 0.1616 0.9246 0.9522; 0.3433 0.0078 0.2084; 0.4954 0.2527 0.1966; 0.3319 0.1859 0.4441; 0.5167 0.4133 0.4413; 0.3400 0.9940 0.6849; 0.5111 0.2470 0.6850; 0.3292 0.1723 0.9346; 0.5066 0.4206 0.9374; 0.3401 0.4949 0.2025; 0.4996 0.7618 0.1866; 0.3362 0.6684 0.4523; 0.5143 0.9223 0.4371; 0.3241 0.4911 0.6906; 0.5117 0.7520 0.7054; 0.3290 0.6645 0.9419; 0.5028 0.9233 0.9320; 0.6716 0.9926 0.1943; 0.8304 0.2522 0.1777; 0.6723 0.1666 0.4499; 0.8337 0.4111 0.4492; 0.6608 0.0058 0.6872; 0.8329 0.2515 0.6925; 0.6746 0.1700 0.9321; 0.8219 0.4095 0.9326; 0.6569 0.4977 0.1819; 0.8414 0.7532 0.1957; 0.6744 0.6597 0.4426; 0.8346 0.9146 0.4471; 0.6787 0.5045 0.6857; 0.8351 0.7404 0.6851; 0.6741 0.6565 0.9366; 0.8446 0.9189 0.9306"}}, "run_times": ["one phase's search with PET-MAD, and its r²SCAN+rVV10 relaxations in our DFT code (96 atoms): 161 s on 4 vCPUs (AMD EPYC).", "one phase's search with PET-MAD, and its r²SCAN+rVV10 relaxations in our DFT code (96 atoms): 159 s on 8 vCPUs (AMD EPYC).", "one phase's r²SCAN+rVV10 relaxations in our DFT code as a clamped film, with starts and steps from PET-MAD (96 atoms): 127 s on 8 vCPUs (AMD EPYC).", "one route's r²SCAN+rVV10 relaxations and elastic bands in our DFT code, with starts and steps from PET-MAD (96 atoms): 825 s on 8 vCPUs (AMD EPYC).", "r²SCAN+rVV10 single points in our DFT code, with a search for lower electronic states and Bader charges (96 atoms): 462 s on 16 vCPUs (AMD EPYC 9755).", "the phases, bands and saddle relaxed again in r²SCAN, in our DFT code, with steps from PET-MAD (96 atoms): 774 s on 8 vCPUs (AMD EPYC).", "r²SCAN single points in our DFT code, with a search for lower electronic states (96 atoms): 214 s on 16 vCPUs (Intel Xeon).", "the phases, bands and saddle relaxed again in PBEsol, in our DFT code, with steps from PET-MAD (96 atoms): 548 s on 8 vCPUs (AMD EPYC).", "PBEsol single points in our DFT code, with a search for lower electronic states (96 atoms): 40 s on 16 vCPUs (AMD EPYC).", "the phases, bands and saddle relaxed again in LDA, in our DFT code, with steps from PET-MAD (96 atoms): 723 s on 8 vCPUs (AMD EPYC).", "LDA single points in our DFT code, with a search for lower electronic states (96 atoms): 57 s on 16 vCPUs (Intel Xeon).", "HSE06 single points in our DFT code, with a search for lower electronic states (96 atoms): 1,790 s on 16 vCPUs (AMD EPYC 9755)."]}